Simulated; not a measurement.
{"material": "amorphous Sn₅₆In₃₉Si₅ oxide", "nominal_atomic_percent": {"In": 13.9, "O": 64.35, "Si": 1.78, "Sn": 19.96}, "how_its_cells_were_made": "The learned potential PET-MAD-S 1.6 cooled 6 melts of about 100 atoms (starting temperature 3300 to 3900 K) at 73 to 86 K/ps, with its pressure corrected to DFT's, to 45% of their starting temperature, and then to 300 K in a few ps. VASP, in r²SCAN+rVV10 without spin, then relaxed each glass's atoms and volume at 0 K. Springs kept the hot anions from pairing. So fast a quench leaves more disorder than a real glass has, and the composition may really crystallise or unmix.", "cell": "Number 3 of 6. One cell's values scatter about the glass's.", "atoms_in_the_cell": {"In": 14, "O": 65, "Si": 2, "Sn": 20}, "structure": {"method": "A learned potential's quench, last relaxed in r²SCAN+rVV10 by our DFT code.", "cubic_cell_side_angstrom": 10.899, "positions_angstrom": {"In": [[3.46, 8.82, 2.45], [8.81, 5.48, 2.04], [4.39, 3.6, 7.19], [1.64, 1.2, 6.91], [1.29, 8.68, 5.3], [10.46, 0.85, 0.53], [0.7, 8.66, 8.56], [4.73, 0.83, 1.23], [9.25, 9.83, 6.98], [7.37, 2.3, 1.93], [10.16, 3.74, 9.88], [6.55, 4.79, 4.35], [4.72, 0.86, 8.58], [4.63, 1.82, 4.52]], "O": [[1.37, 4.48, 10.36], [4.74, 9.89, 7.76], [7.8, 6.41, 3.55], [10.73, 5.0, 8.13], [6.51, 8.67, 0.35], [0.47, 2.01, 9.99], [10.47, 7.14, 3.03], [0.95, 10.07, 10.88], [4.36, 7.33, 10.45], [6.65, 3.14, 0.01], [9.49, 8.57, 8.62], [0.44, 1.63, 2.4], [0.4, 10.47, 7.47], [10.18, 9.11, 5.14], [4.54, 8.46, 4.27], [8.29, 5.79, 8.83], [1.97, 3.21, 7.84], [3.69, 7.86, 6.58], [1.96, 7.64, 1.32], [5.72, 0.14, 5.04], [3.77, 0.14, 3.06], [4.52, 5.01, 3.68], [9.59, 3.06, 5.77], [2.88, 6.21, 8.83], [7.62, 9.09, 5.7], [1.99, 5.02, 2.12], [2.55, 10.38, 5.49], [7.9, 9.17, 3.13], [6.51, 6.0, 0.37], [7.74, 4.51, 6.54], [3.3, 5.09, 6.22], [6.74, 0.28, 2.02], [9.88, 10.21, 1.83], [9.23, 8.0, 0.74], [5.99, 3.04, 5.58], [2.8, 2.59, 3.82], [8.85, 6.77, 6.21], [8.99, 2.37, 0.5], [8.55, 1.4, 3.58], [8.58, 10.85, 10.4], [4.85, 7.37, 2.03], [3.79, 1.59, 6.65], [0.61, 5.12, 5.53], [0.67, 1.31, 5.01], [5.93, 6.27, 5.68], [2.74, 0.68, 9.45], [8.34, 0.64, 6.17], [2.65, 9.01, 9.24], [7.76, 3.95, 2.95], [5.25, 2.56, 2.54], [3.56, 10.05, 0.61], [6.21, 7.79, 8.29], [6.49, 1.84, 8.09], [10.34, 4.31, 3.23], [5.8, 0.63, 10.34], [9.62, 5.32, 0.22], [1.03, 7.37, 6.96], [2.22, 7.06, 4.23], [0.51, 7.21, 10.11], [1.45, 9.58, 3.05], [4.25, 3.03, 9.28], [3.92, 4.86, 0.5], [3.07, 2.26, 0.91], [8.85, 2.6, 8.58], [5.61, 5.01, 8.28]], "Si": [[5.62, 7.36, 0.64], [2.49, 10.21, 10.34]], "Sn": [[7.57, 10.7, 4.39], [7.97, 9.71, 1.12], [9.39, 6.97, 9.91], [4.07, 6.56, 4.97], [10.23, 2.42, 3.95], [7.81, 2.48, 6.75], [5.51, 4.57, 10.21], [4.26, 7.91, 8.52], [1.88, 0.69, 3.49], [2.33, 2.77, 9.95], [8.73, 7.86, 4.47], [7.01, 6.28, 7.39], [2.31, 6.17, 10.86], [4.44, 9.67, 5.82], [7.57, 1.63, 9.87], [0.21, 8.63, 1.57], [1.69, 5.42, 7.39], [9.71, 4.99, 6.44], [3.56, 3.79, 2.27], [0.89, 5.67, 3.6]]}}, "density": {"method": "The volume that VASP's r²SCAN+rVV10 gave after the learned potential's quench.", "known_error": "It was 4% from the measured density (root mean square) in 45 oxide glasses and dense films.", "g_per_cm3": 6.51}, "thermal_conductivity": {"method": "Calculated by the harmonic theory of Allen and Feldman, in r²SCAN+rVV10 without spin, by our plane-wave PAW DFT code. That relaxed the cell's atoms again at its volume, to 0.003 eV/Å, and found its force constants by perturbation theory, at 500 eV and Γ. They were interpolated to 4×4×4 wavevectors, with the long-ranged forces of the Born charges. A mode's diffusivity sums its couplings to the others by the heat flux, and we gave that sum's delta function a Gaussian's standard deviation of 1.1 meV, which is four spacings of the lower half of the modes. The modes have Bose–Einstein statistics, and the structure is frozen at every temperature. Anharmonicity, the long free paths of sound waves, any electrons' heat and a film's interfaces are left out.", "known_error": "It usually reads low, and it failed its check on films. For about 55 bulk oxide glasses at room temperature, it gave a median 0.8 of the measured value, and 0.65 to 1.1 for eight in ten. About a quarter of those were measured as diffusivities, which we multiplied by our own heat capacities. For 19 oxide and nitride films the median was 0.8 too, but that range was 0.5 to 1.6, and it predicted the changes between one laboratory's films no better than assuming none. In–Zn and In–Ga–Zn oxides read 0.45 to 0.75, and no oxide of Hf or Zr could be checked. Other temperatures are nearly unchecked, and the cold values can be much lower still, as Si₃N₄'s was at 100 K.", "at_300_k_w_per_m_k": 0.767, "along_x_y_and_z_at_300_k_w_per_m_k": [0.78, 0.783, 0.737], "by_temperature_w_per_m_k": {"100 K": 0.428, "150 K": 0.563, "200 K": 0.657, "250 K": 0.722, "300 K": 0.767, "400 K": 0.821, "500 K": 0.851, "600 K": 0.869}}, "dielectric_response": {"method": "Perturbation theory in r²SCAN+rVV10 by our DFT code, on a shifted 2×2×2 mesh, with the ions' part from the harmonic modes at Γ. One soft mode can dominate that part in a cell.", "known_error": "These weren't themselves checked against measurements. In 356 oxide cells both constants were a median 2% above those of a method in VASP, whose static constant erred by about 25% against measured oxides. That one was 1.6 to 1.8 times too high for five of nine films with much La or Zr, and only 0.4 to 0.6 of the four highest measured constants, those of Nb₂O₅, SrTa₂O₆, LaLuO₃ and a bismuth borate.", "electronic_dielectric_constant": 4.25, "static_dielectric_constant": 15.6, "mean_born_charges_e": {"In": 3.31, "O": -2.08, "Si": 3.39, "Sn": 4.1}}, "run_times": ["r²SCAN+rVV10 relaxation, perturbation theory with a field and Allen–Feldman sums in our DFT code (101 atoms): 647 s on 16 vCPUs (AMD EPYC)."]}